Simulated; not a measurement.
{"formula": "RbCu2TaSe4", "space_group": "Ama2", "property": "refractive index and optical absorption", "method": {"name": "r²SCAN+rVV10 by independent particles, moved to HSE06's gap, without excitons, local fields, phonons or spin–orbit coupling", "program": "dft", "known_error": "In our tests on 54 crystals with direct gaps over 1.2 eV, it missed the refractive index measured below the gap by 3% on average, while Abbe numbers were about a quarter too high, and absorption near the edge was often only half the measured."}, "notes": ["The onsets share the error of HSE06's gap. In our tests on nine compounds of Cu with an early transition metal, HSE06 was usually too wide, by 0.3 eV on average, and in two such oxides of Ag it was within 0.25.", "Coordinates of k are in the reciprocal axes of the conventional cell.", "The remaining notes are on the crystal's structure and ground state.", "r²SCAN+rVV10 puts Cu's and Ag's filled d levels too high, so such a compound's gap is typically 0.6 to 1.1 eV too narrow, and can close."], "values": {"refractive_index_at_long_wavelengths": 2.45, "electronic_permittivity": 6.02, "refractive_index_at_589_nm": 2.67, "refractive_index_at_589_nm_by_polarisation": {"along a": 2.64, "along b": 2.63, "along c": 2.74}, "birefringence_at_long_wavelengths": 0.088, "birefringence_at_589_nm": 0.108, "abbe_number": null, "onset_of_direct_absorption_at_1_per_μm_eV": 2.79, "onset_above_band_gap_eV": 0.2, "onset_of_direct_absorption_at_10_per_μm_eV": 3.11, "direct_absorption_at_589_nm_per_μm": 0, "efficiency_of_an_ideal_solar_cell_0.5_μm_thick_by_direct_absorption_percent": 7.2}, "structure": {"cell": {"a": 7.672, "b": 19.143, "c": 5.663}, "sites": [["Rb", "4b", 0.25, 0.1829, 0], ["Cu", "4a", 0, 0, 0.2634], ["Cu", "4b", 0.25, 0.3944, 0.247], ["Ta", "4b", 0.25, 0.392, 0.7472], ["Se", "4b", 0.25, 0.291, 0.4957], ["Se", "4b", 0.25, 0.4971, 0.4994], ["Se", "8c", 0.0067, 0.1062, 0.4959]], "relaxed_in": "r²SCAN+rVV10", "starting_structure": "a measured one from the Crystallography Open Database"}, "ground_state": {"method": "r²SCAN+rVV10", "program": "dft", "energy_above_hull_meV_per_atom": 0, "magnetic_order": "none"}, "notes_on_the_results": {"notes": ["Every transition is moved up by 0.65 eV, which makes the least direct gap 2.60 eV, as in HSE06. That is also its band gap, to within 0.02 eV.", "The transition across r²SCAN+rVV10's least direct gap, at the zone-boundary point k = (0, 0.5, 0.5), is weak: its Kane energy 2|p|²/m is 0.01 eV, as a mean over polarisations (0.03 along a, 0.00 along b and 0.00 along c). The first transition at that point whose mean Kane energy is 1 eV or more lies 0.52 eV higher.", "Some polarisation reaches 1 per μm at 2.74 eV, and at 2.85 eV all of them do, a spread of 0.12 eV. By axis, it is first reached at 2.74 eV along a, 2.85 eV along b and 2.80 eV along c.", "Up to 10 eV, the mean ε₂, smoothed, has peaks of 7.8 at 4.1 eV, 5.9 at 6.7 eV and 6.0 at 9.0 eV.", "The mean index rises by 0.2324 from 656 to 486 nm, for an Abbe number of 7.2, which doesn't count, since the crystal absorbs at or near those wavelengths.", "Sunlight (AM1.5G) offers 5.2 mA/cm² above the band gap of 2.59 eV, of which a film 500 nm thick on a mirror, with no reflection at its front, absorbs 3.5. With only the radiative loss of a perfect absorber with that gap, a film's efficiency would be 7.2%."]}, "run_times": {"this_property": ["HSE06 single point with band energies (16 atoms, 36 k-points, bands at 4 k-points): 70 s on 16 vCPUs (Intel Xeon).", "r²SCAN+rVV10 single point with independent-particle optics, 2 runs (16 atoms, 48 k-points): 99 s (1 k-point for the optics, 39 empty bands) and 16 min (86 empty bands) on 4 vCPUs (AMD EPYC).", "Together these used 87 vCPU-minutes."]}}